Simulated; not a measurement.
{"formula": "Ta6MoCr", "space_group": "I4/mmm", "property": "relaxed structure and formation energy", "method": {"name": "r²SCAN", "program": "dft", "known_error": "On magnetic metals in our tests, it missed measured formation enthalpies by 0.08 eV per atom and volumes by 2% on average. Its competing phases and elements may have used any of our builds. Put on one zero, their energies agreed within 0.13 meV per atom in nine of ten, but about one magnetic run in fifty ended in another state."}, "notes": ["A learned potential took the relaxation's first steps, and DFT finished it. No distortion of lower symmetry was looked for, except any that an order of spins or orbitals brings, so the crystal may be unstable against one.", "The values with spin–orbit coupling rest on a further run, with no atom moved and the spins started along c. All the others leave it out.", "The hull is built from a list of measured and predicted phases of these elements, in the same method. Most of those were relaxed by a learned potential and then loosely by DFT, which in a few left the potential's cell as it was.", "In our tests the cohesive energies of 22 transition metals missed by 0.4 eV per atom on average, and a compound carries its elements' errors in proportion.", "The states at the Fermi level are averaged over about 0.1 eV.", "A label such as Ta1 counts that element's sites, in the structure's order.", "The formation energy is relative to bcc Ta, bcc Mo and antiferromagnetic bcc Cr.", "Our list of phases has no other structure of this formula, so none was compared.", "r²SCAN puts the magnetic metals Cr, Fe and Co too low in energy beside many of their compounds, so one that has been made can seem unstable, most of all where that element is among its competing phases. In our tests, the formation energies of CoSb, Co₂P, Zr₂Co, HfCo₂, FeGe, FeSi and Cr₃Si lay about 0.1 to 0.2 eV per atom above measured ones, but those of Pt's alloys with Cr or Fe (CrPt₃, FePt, FePt₃ and Fe₃Pt) lay about as far below.", "r²SCAN can give a metal moments that are too large, or that the real one lacks, and can choose the wrong order."], "caution": "Some of these results are doubtful; see the notes after them.", "structure": {"cell": {"a": 4.545, "c": 13.157}, "sites": [["Ta", "4e", 0, 0, 0.2515], ["Ta", "8g", 0, 0.5, 0.1181], ["Mo", "2a", 0, 0, 0], ["Cr", "2b", 0, 0, 0.5]], "relaxed_in": "r²SCAN", "before_relaxation": {"source": "a calculated one from the Alexandria database", "space_group": "I4/mmm", "cell": {"a": 4.546, "c": 13.273}, "sites": [["Ta", "4e", 0, 0, 0.2517], ["Ta", "8g", 0, 0.5, 0.1174], ["Mo", "2a", 0, 0, 0], ["Cr", "2b", 0, 0, 0.5]]}}, "values": {"formation_energy_eV_per_atom": -0.01, "energy_above_hull_meV_per_atom": 56, "cohesive_energy_eV_per_atom": 7.12, "band_gap_eV": 0.0, "states_at_fermi_level_per_eV_per_atom": 0.98, "unenhanced_sommerfeld_coefficient_mJ_per_K2_per_mol_of_atoms": 2.3, "density_g_per_cm3": 15.07, "volume_Å3_per_atom": 16.99, "magnetic_order": "ferromagnetic", "kind_of_order_is_decided_in_this_method": false, "net_moment_μB_per_formula_unit": 1.2, "formation_energy_with_spin_orbit_eV_per_atom": -0.016, "band_gap_with_spin_orbit_eV": 0.0, "states_at_fermi_level_with_spin_orbit_per_eV_per_atom": 1.0, "dimensions_of_bonding": 3, "is_polar": false, "nearest_neighbours_Å": {"Ta–Cr": 2.75, "Ta–Mo": 2.75, "Ta–Ta": 2.85}, "neighbours": {"Ta1": "12 Ta (4 at 2.85, 4 at 2.87 and 4 at 3.21 Å), 1 Cr at 3.27 Å and 1 Mo at 3.31 Å", "Ta2": "2 Mo at 2.75 Å, 2 Cr at 2.75 Å and 10 Ta at 2.85 to 3.47 Å", "Mo": "10 Ta (8 at 2.75 and 2 at 3.31 Å) and 4 Cr at 3.21 Å", "Cr": "10 Ta (8 at 2.75 and 2 at 3.27 Å) and 4 Mo at 3.21 Å"}, "lowest_mixture_of_other_formulas": [{"formula": "Ta5Mo2", "space_group": "C2/m", "share_of_atoms": 0.438, "formation_energy_eV_per_atom": -0.141, "structure_is_from": "Alexandria"}, {"formula": "Ta", "space_group": "P-42_1m", "share_of_atoms": 0.438, "formation_energy_eV_per_atom": -0.01, "lies_below_the_elements_reference": true, "structure_is_from": "the Materials Project"}, {"formula": "Cr", "share_of_atoms": 0.125}], "energy_above_that_mixture_meV_per_atom": 56}, "notes_on_the_results": {"notes": ["The magnetic order is undecided, since the lowest states are too close to rank with confidence."]}, "run_times": {"relaxation_and_ground_state": ["The learned potential PET-OMat, first guess at the structure, which DFT may not use (8 atoms): 8 s on 4 vCPUs (AMD EPYC).", "r²SCAN single point, 13 runs: from 7 s (8 atoms, 75 k-points, spin-polarised) to 30 s (8 atoms, 800 k-points, spin-polarised) on 4 vCPUs (AMD EPYC), summing to 3.3 min.", "r²SCAN single point, 10 runs (spin-polarised): from 10 s (16 atoms, 128 k-points, light settings) to 77 s (16 atoms, 512 k-points) on 16 vCPUs (AMD EPYC), summing to 5.5 min.", "r²SCAN relaxation, 9 runs (spin-polarised): from 7 s (8 atoms, 256 k-points, 6 steps) to 2.2 min (32 atoms, 90 k-points, 6 steps) on 16 vCPUs (AMD EPYC), summing to 9.0 min.", "r²SCAN relaxation (8 atoms, 256 k-points, 6 steps): 16 s on 4 vCPUs (AMD EPYC).", "r²SCAN single point with band energies (8 atoms, 1,024 k-points, bands at 153 k-points, spin-polarised): 16 s on 16 vCPUs (AMD EPYC).", "r²SCAN single point with density of states (8 atoms, 147 k-points, 1,176-point k-mesh for the density of states, spin-polarised): 14 s on 16 vCPUs (AMD EPYC).", "r²SCAN+SOC single point with density of states (8 atoms, 147 k-points, 1,176-point k-mesh for the density of states): 29 s on 16 vCPUs (AMD EPYC).", "Together these used 4.4 vCPU-hours."]}}